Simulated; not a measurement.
{"formula": "BaSi2O4(OH)2·2H2O", "space_group": "P2_1/c", "property": "a calculation that gave no result", "of": {"calculation": "Bader's analysis"}, "method": {"name": "Bader's analysis, for the crystal as relaxed in r²SCAN", "program": "dft"}, "notes": ["The remaining notes are on the crystal's structure and ground state.", "The gap in r²SCAN is typically 20 to 30% too narrow, by our tests."], "structure": {"cell": {"a": 7.859, "b": 10.577, "c": 8.447, "beta": 94.83}, "sites": [["Ba", "4e", 0.2042, 0.1487, 0.1237], ["H", "4e", 0.0036, 0.6113, 0.0464], ["H", "4e", 0.0677, 0.6383, 0.726], ["H", "4e", 0.1142, 0.0833, 0.8024], ["H", "4e", 0.1681, 0.0379, 0.4949], ["H", "4e", 0.182, 0.6705, 0.2367], ["H", "4e", 0.415, 0.5672, 0.1593], ["Si", "4e", 0.299, 0.7451, 0.9683], ["Si", "4e", 0.4904, 0.1165, 0.7735], ["O", "4e", 0.0053, 0.5697, 0.671], ["O", "4e", 0.1212, 0.1194, 0.4577], ["O", "4e", 0.1441, 0.7098, 0.3374], ["O", "4e", 0.2341, 0.6286, 0.0684], ["O", "4e", 0.306, 0.1508, 0.8214], ["O", "4e", 0.3564, 0.634, 0.5827], ["O", "4e", 0.4659, 0.7107, 0.8731], ["O", "4e", 0.4827, 0.0302, 0.2807]], "relaxed_in": "r²SCAN", "starting_structure": "a measured one from the Crystallography Open Database"}, "ground_state": {"method": "r²SCAN", "program": "dft", "energy_above_hull_meV_per_atom": 0, "magnetic_order": "none"}, "notes_on_the_results": {"notes": ["The DFT code has no result, since this run didn't finish."]}, "run_times": {"this_calculation": ["r²SCAN single point with Bader charges, stopped by an error, 3 runs (68 atoms, 60 k-points): 2.4 to 4.7 min each on 16 vCPUs (AMD EPYC), summing to 10 min."]}}